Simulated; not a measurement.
{"formula": "Ti2Ni4GaAl", "space_group": "P-3m1", "property": "relaxed structure and formation energy", "method": {"name": "r²SCAN", "program": "dft", "known_error": "On alloys and other crystals with few anions or none in our tests, it missed measured formation enthalpies by 0.05 eV per atom and volumes by 1.5% on average. Its competing phases and elements may have used any of our builds. Put on one zero, their energies agreed within 0.13 meV per atom in nine of ten, but about one magnetic run in fifty ended in another state."}, "notes": ["A learned potential took the relaxation's first steps, and DFT finished it. No distortion of lower symmetry was looked for, except any that an order of spins or orbitals brings, so the crystal may be unstable against one.", "The hull is built from a list of measured and predicted phases of these elements, in the same method. Most of those were relaxed by a learned potential and then loosely by DFT, which in a few left the potential's cell as it was.", "In our tests the cohesive energies of 22 transition metals missed by 0.4 eV per atom on average, and a compound carries its elements' errors in proportion.", "The states at the Fermi level are averaged over about 0.1 eV.", "A label such as Ni1 counts that element's sites, in the structure's order.", "Our list of phases has no other structure of this formula, so none was compared."], "structure": {"cell": {"a": 3.982, "c": 7.591}, "sites": [["Ti", "2d", "1/3", "2/3", 0.2498], ["Ni", "2d", "1/3", "2/3", 0.5858], ["Ni", "2d", "1/3", "2/3", 0.9125], ["Ga", "1a", 0, 0, 0], ["Al", "1b", 0, 0, 0.5]], "relaxed_in": "r²SCAN", "before_relaxation": {"source": "a calculated one from the Open Quantum Materials Database", "space_group": "P-3m1", "cell": {"a": 4.019, "c": 7.612}, "sites": [["Ti", "2d", "1/3", "2/3", 0.2501], ["Ni", "2d", "1/3", "2/3", 0.5859], ["Ni", "2d", "1/3", "2/3", 0.9117], ["Ga", "1a", 0, 0, 0], ["Al", "1b", 0, 0, 0.5]]}}, "values": {"formation_energy_eV_per_atom": -0.542, "energy_above_hull_meV_per_atom": 53, "cohesive_energy_eV_per_atom": 4.84, "band_gap_eV": 0.0, "states_at_fermi_level_per_eV_per_atom": 0.66, "unenhanced_sommerfeld_coefficient_mJ_per_K2_per_mol_of_atoms": 1.56, "density_g_per_cm3": 6.8, "volume_Å3_per_atom": 13.03, "magnetic_order": "none", "dimensions_of_bonding": 3, "is_polar": false, "nearest_neighbours_Å": {"Ni–Al": 2.39, "Ni–Ga": 2.39, "Ti–Ni": 2.55}, "neighbours": {"Ti": "8 Ni at 2.55 to 2.62 Å, 3 Ga at 2.98 Å and 3 Al at 2.98 Å", "Ni1": "3 Al at 2.39 Å, 4 Ni (1 at 2.48 and 3 at 2.64 Å) and 4 Ti (1 at 2.55 and 3 at 2.62 Å)", "Ni2": "3 Ga at 2.39 Å, 4 Ni (1 at 2.48 and 3 at 2.66 Å) and 4 Ti (1 at 2.56 and 3 at 2.61 Å)", "Ga": "6 Ni at 2.39 Å and 6 Ti at 2.98 Å", "Al": "6 Ni at 2.39 Å and 6 Ti at 2.98 Å"}, "shortest_distances_of_other_pairs_Å": {"Ga–Al": 3.8, "Ti–Ti": 3.98, "Ga–Ga": 3.98, "Al–Al": 3.98}, "lowest_mixture_of_other_formulas": [{"formula": "Ni2TiAl", "space_group": "Fm-3m", "share_of_atoms": 0.5, "formation_energy_eV_per_atom": -0.636, "structure_is_from": "the Materials Project"}, {"formula": "Ni2TiGa", "space_group": "Fm-3m", "share_of_atoms": 0.5, "formation_energy_eV_per_atom": -0.555, "structure_is_from": "the Materials Project"}], "energy_above_that_mixture_meV_per_atom": 53}, "notes_on_the_results": {"notes": ["The formation energy is relative to ω-Ti (lower in r²SCAN than its usual form), ferromagnetic fcc Ni, α-Ga and fcc Al.", "No lower state came from starting with parallel or opposed spins."]}, "run_times": {"relaxation_and_ground_state": ["The learned potential PET-OMat, first guess at the structure, which DFT may not use (8 atoms): 9 s on 4 vCPUs (AMD EPYC).", "r²SCAN single point, 9 runs (8 atoms): from 6 s (375 k-points, light settings) to 19 s (375 k-points, spin-polarised, light settings) on 4 vCPUs (Intel Xeon), summing to 1.8 min.", "r²SCAN single point, 4 runs (16 atoms, spin-polarised, light settings): from 6 s (225 k-points) to 26 s (288 k-points) on 16 vCPUs, summing to 63 s.", "r²SCAN relaxation (8 atoms, 450 k-points, 6 steps): 9 s on 16 vCPUs (Intel Xeon).", "r²SCAN single point with band energies (8 atoms, 576 k-points, bands at 292 k-points): 10 s on 16 vCPUs (AMD EPYC).", "Together these used 30 vCPU-minutes."]}}